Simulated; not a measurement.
{"formula": "Ba2InSbSe5", "space_group": "Cmc2_1", "property": "point defect", "of": {"defect": "Sb on In's site"}, "method": {"name": "HSE06 supercell at one k-point, with the atoms held where r²SCAN+rVV10 left them after a search in PBEsol, and corrected for its size", "program": "VASP 6.6.1, with our DFT code for the band gap and the permittivities, and pydefect 0.10.1 for the correction"}, "notes": ["Only the nearest neighbours are listed, so longer bonds may be left out.", "The remaining notes are on the crystal's structure and ground state.", "Without spin–orbit coupling, a narrow gap in r²SCAN+rVV10 of a compound of Sb, Te, Hg or Tl can be too wide as well as too narrow."], "caution": "Some of these results are doubtful; see the notes after them.", "structure": {"cell": {"a": 4.304, "b": 19.022, "c": 13.157}, "sites": [["Ba", "4a", 0, 0.1134, 0], ["Ba", "4a", 0, 0.1297, 0.3788], ["In", "4a", 0, 0.4393, 0.2418], ["Sb", "4a", 0, 0.218, 0.6658], ["Se", "4a", 0, 0.0439, 0.6306], ["Se", "4a", 0, 0.2836, 0.0252], ["Se", "4a", 0, 0.3104, 0.3213], ["Se", "4a", 0, 0.3545, 0.687], ["Se", "4a", 0, 0.4963, 0.9121]], "relaxed_in": "r²SCAN+rVV10", "starting_structure": "a measured one from the Crystallography Open Database"}, "values": {"host_band_gap_eV": 1.48, "stable_charges": [2, 1, 0], "further_charges_may_be_stable": true, "transition_levels": [{"charges": "+2/+1", "above_valence_band_eV": 0.47, "below_conduction_band_eV": 1.01}, {"charges": "+1/0", "above_valence_band_eV": 0.53, "below_conduction_band_eV": 0.95}]}, "ground_state": {"method": "r²SCAN+rVV10", "program": "our DFT code", "energy_above_hull_meV_per_atom": 0, "magnetic_order": "none"}, "notes_on_the_results": {"notes": ["By its imaginary polar vibration the perfect crystal would distort at 0 K, and these numbers are for the undistorted form.", "Charges from +2 to 0 were calculated, in a supercell of 54 atoms whose images lie 11.5 Å apart. There, at one mean-value k-point, away from Γ, VASP relaxed eleven defect structures with PBEsol, and then, with r²SCAN+rVV10, the best at each charge that the defect held. A relaxation stops, often at its first step in the second functional, once it is predicted to gain under 4 meV more in the first or 8 meV in the second, and that gain is counted. One that runs out of steps may have up to 50 meV left. The size correction (after Kumagai and Oba) uses a static permittivity taken as 15 to over 200 by axis. In our DFT code's perturbation theory with r²SCAN a polar vibration is imaginary, at 38i cm⁻¹, so the crystal has no static permittivity of its own, and that vibration is taken as real and very soft.", "VASP then ran HSE06 on three of the defect's structures and on the perfect cell, with the atoms held. Those are the states that were stable in r²SCAN or might become so, and the hybrid hasn't tested any other charge. The valence-band top is the perfect cell's highest level, moved by r²SCAN's step from its k-point to the true top, and the gap of 1.5 eV is HSE06's by our DFT code. These values leave out spin–orbit coupling, which narrows the ground state's gap by 0.03 eV.", "As the Fermi level rises through the gap, the defect's charge goes from +2 to +1, then 0. (+2/+1) lies 0.47 eV above the valence-band top and 1.01 eV below the conduction-band bottom. (+1/0) lies 0.53 eV above the valence-band top and 0.95 eV below the conduction-band bottom. No negative state was found to be stable in the gap.", "Counting from the valence-band top, the study from r²SCAN+rVV10's energies, in the same gap, has (+2/+1) at 0.35 eV; (+1/0) at 0.45 eV.", "At a charge of +2, it has 4 Se at 2.51 to 2.62 Å, where In had 4 Se at 2.55 to 2.66 Å. At a charge of +1, with one unpaired electron and 62% of the atoms' spin on two Se and one Sb, it has 4 Se at 2.56 to 2.72 Å, where In had 4 Se at 2.55 to 2.66 Å. At a charge of 0, it has 4 Se at 2.63 to 2.80 Å, where In had 4 Se at 2.55 to 2.66 Å, and lies 0.3 Å off the site.", "No run was made at a negative charge, since the search stops where PBEsol shows no level of the defect's own for more electrons, so such a state isn't ruled out.", "The charge +1 is stable by only 0.03 eV, which is within this method's error, so it may not be stable at all."], "on_the_method": {"known_error": "This sort of defect wasn't checked systematically, but donors' levels deeper than 0.1 eV were 0.3 eV from measured ones on average, and anion vacancies' 0.5 eV."}}, "run_times": {"this_property": ["Our DFT code, r²SCAN single point, 2 runs (18 atoms): 50 s (20 k-points) and 2.4 min (80 k-points) on 4 vCPUs (Intel Xeon).", "Our DFT code, r²SCAN single point with band energies, 2 runs (18 atoms, 20 k-points): 12 s (bands at 21 k-points) and 18 s (bands at 49 k-points) on 16 vCPUs (AMD EPYC).", "Our DFT code, r²SCAN single point with band energies (18 atoms, 20 k-points, bands at 17 k-points): 2.0 min on 4 vCPUs (Intel Xeon).", "Our DFT code, HSE06 single point with band energies (18 atoms, 40 k-points, bands at 2 k-points): 6.8 min on 32 vCPUs (AMD EPYC).", "Our DFT code, r²SCAN single point with band energies (18 atoms, 60 k-points, bands at 4 k-points): 43 s on 4 vCPUs (AMD EPYC).", "Our DFT code, r²SCAN DFPT Γ-point phonons, permittivity and Born charges with their ground state (18 atoms, 40 k-points, further k-points of its own for the field's response): 3.2 min on 16 vCPUs (AMD EPYC).", "Our DFT code, r²SCAN DFPT Γ-point phonons with their ground state (18 atoms, 120 k-points): 3.2 min on 16 vCPUs (AMD EPYC).", "pydefect, finite-size charge corrections, 10 runs: 3 to 5 s each on 4 vCPUs, summing to 34 s.", "Its runs, timed or not, include those on the perfect crystal, and the semilocal search for the defect's structures."]}}